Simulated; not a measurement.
{"material": "amorphous SiO₂/largely crystalline HfO₂ with an oxide layer of 75% Mo and 25% Dy", "family": "dipole layers between amorphous silica and largely crystalline hafnia", "design": {"dopant": "Mo", "codopant": "Dy", "share": 25}, "added_cations_1e14_per_cm2": {"Dy": 1.81, "Mo": 5.44}, "method": "Learned potentials made this structure. NEP89 quenched the two films, and PET-MAD relaxed them, and then, with every mass set to 25 u, melted the middle of the stack at 5000 K, held it at 3200 K for 4.5 ps, cooled it to 1400 K in 9 ps and then to 100 K, and relaxed it. r²SCAN in our DFT code at 500 eV (PAW, Γ point, dipole correction) then relaxed it for up to 12 steps, towards 0.12 eV/Å. Atoms tagged 0 stayed where the potentials put them, and those tagged 2 moved as one body. The undoped stacks' and crystalline oxides' values were calculated beforehand in our DFT code, with the same PAW files. A threshold shift is the vacuum step of a blank, which is the same stack with a layer of HfO₂, less this stack's. The learned potential is poor for open 4f shells, so it melted Y in place of Dy, and only the DFT relaxation tells the two apart. There Dy is trivalent, with its 4f electrons held in the core, so their levels are left out of the gap.", "check_against_measurements": "This method missed its check: for six elements, differences between mean shifts were 0.32 V off, where 0.25 was allowed and predicting no change gives 0.44. That supports a large change's direction, and not its size. The other quantities are unchecked. Measured with Dy alone, in other stacks: about −0.25 V from a 1 nm cap, of which an unknown share reached the interface (Van Elshocht et al., Journal of Vacuum Science and Technology B 27, 209, 2009). No measured shift was compared for Mo.", "limits": "There is no silicon channel, gate metal or fixed charge, and the layer was put at the interface by hand. The potentials have no explicit long-range electrostatics. PET-MAD's energies favour large dipoles more than r²SCAN's do, so it probably exaggerates differences between layers. The slab's free faces can set its gap. The melt's height is fixed by an assumed volume for each oxide, which the added thickness mostly repeats.", "note": "This is one small glass. Its step scatters from glass to glass by 0.6 to 1.2 V, depending on the layer, so only the mean of many is a prediction. A state's shares are as our DFT code divides it among the atoms, and another division would give other shares.", "caution": "Some of these results are doubtful; see the notes after them.", "zero_of_the_shifts": "The blank only adds HfO₂ to HfO₂, which should shift nothing, yet its vacuum step lies 0.26 ± 0.05 V from that of the stack with no layer, for an unknown cause. So the zero of these shifts is unsure by about that much, and those from the blank were mostly more negative than the measured ones. This layer's mean shift is negative from the blank and positive from the stack with no layer, so the calculation doesn't show which way it moves a threshold.", "threshold_shift_of_all_cells_V": {"mean": -0.153, "standard_error": 0.077, "cells": 123, "mean_from_the_stack_with_no_layer": 0.105}, "r2SCAN": {"vacuum_step_hafnia_less_silica_eV": -0.221, "slab_gap_eV": 2.061, "highest_filled_state_shares": {"O": 0.95, "Si": 0.01, "Hf": 0.01, "Dy": 0.02, "Mo": 0.0}, "lowest_empty_state_shares": {"O": 0.34, "Si": 0.0, "Hf": 0.04, "Dy": 0.0, "Mo": 0.61}, "threshold_shift_V": -1.633, "largest_force_left_eV_per_angstrom": 2.199, "dopants": {"Dy": {"effective_coordination_number": 4.5, "oxygen_bond_angstrom": 2.199, "share_of_its_oxygens_on_Si": 0.3, "share_of_its_oxygens_on_Hf": 0.4}, "Mo": {"effective_coordination_number": 4.09, "oxygen_bond_angstrom": 1.786, "share_of_its_oxygens_on_Si": 0.24, "share_of_its_oxygens_on_Hf": 0.36}}, "Si_O_Si_bridges": 41, "oxygens_on_one_Si": 14, "O_O_bonds": 0}, "structure_from_the_learned_potentials": {"cell_angstrom": [10.5, 10.5, 30.0], "elements": "O O O O O O O O O O Si O O Si O Si O Si Si Si O O Si O Si Si O O O O O O O O O Si Si Si Si O O O O Si Si Si Si O O O O O O Si O Si Si Si O Si Si O O O Si O O O O O O O Hf O O Hf O O O Hf Hf O Hf O Hf Hf Hf Hf O Hf O O Hf O O O Hf Hf Hf O O O O O O O O O O O O Hf Hf O Hf Hf O O O Hf O O Hf O O O O O Hf O O O O O O Hf O O Hf O O O O Hf O O O O O Dy Mo Mo Mo O Mo O O O O O Dy O O O O O Mo O O O Mo O O", "tags": "00000010100110011001011100111000000101111111001101010010101110101011111111121122221111221121212211222221111222121122121111112121212212212211222211111111111111111111111111111", "positions_angstrom": [[5.554, 1.892, 6.002], [6.562, 4.452, 5.493], [10.26, 9.547, 7.439], [0.335, 1.472, 8.558], [4.855, 10.169, 7.366], [3.696, 0.195, 5.025], [2.906, 9.091, 14.993], [0.95, 10.071, 5.112], [1.436, 9.072, 17.543], [6.982, 8.707, 7.467], [5.445, 3.518, 6.296], [9.376, 2.085, 14.582], [5.132, 1.216, 10.578], [2.313, 3.588, 5.929], [0.058, 5.784, 7.705], [3.479, 7.462, 9.36], [5.441, 4.783, 12.976], [0.138, 5.9, 6.09], [1.889, 1.726, 8.162], [5.848, 6.301, 13.425], [4.656, 7.613, 8.271], [3.082, 8.992, 9.724], [9.062, 0.605, 17.837], [8.136, 3.855, 9.304], [2.177, 0.62, 5.486], [10.296, 10.442, 8.768], [6.931, 3.062, 11.376], [3.678, 3.18, 11.478], [9.797, 0.005, 12.256], [8.821, 9.131, 5.408], [3.919, 3.954, 5.838], [5.776, 3.847, 7.886], [0.394, 7.495, 5.74], [2.238, 0.575, 7.094], [6.264, 9.827, 5.226], [5.866, 7.156, 10.557], [7.304, 8.705, 5.854], [3.597, 1.722, 10.753], [0.854, 5.906, 9.096], [9.143, 7.675, 15.301], [8.876, 10.466, 9.583], [6.42, 5.806, 9.805], [4.234, 6.891, 10.684], [4.504, 3.46, 12.872], [7.601, 5.665, 5.936], [6.919, 4.729, 8.69], [8.806, 0.57, 11.092], [6.406, 7.094, 12.1], [7.612, 5.646, 7.558], [2.313, 6.544, 8.769], [9.173, 5.46, 5.489], [0.154, 6.921, 10.225], [2.057, 3.175, 7.477], [10.387, 9.056, 5.896], [0.77, 9.856, 9.954], [5.102, 0.3, 5.882], [8.399, 3.449, 10.838], [5.566, 8.991, 8.232], [3.361, 3.586, 14.021], [2.107, 9.67, 10.824], [6.205, 1.645, 11.713], [7.103, 7.134, 5.399], [6.769, 6.518, 14.718], [1.957, 2.213, 5.063], [8.04, 6.63, 15.851], [1.336, 4.87, 5.58], [6.093, 8.659, 9.846], [9.098, 4.63, 11.729], [1.64, 5.244, 12.694], [0.866, 4.636, 10.086], [2.977, 1.786, 9.298], [4.728, 9.613, 13.044], [4.838, 2.978, 19.734], [5.622, 3.051, 15.38], [8.234, 6.808, 20.886], [1.196, 7.129, 23.442], [5.953, 9.245, 19.289], [8.263, 4.293, 21.116], [8.196, 5.763, 24.918], [9.947, 4.464, 24.547], [4.699, 1.88, 23.445], [4.699, 5.76, 24.914], [10.008, 5.491, 20.664], [10.222, 0.308, 16.757], [1.152, 2.78, 19.59], [7.843, 8.197, 19.03], [6.445, 9.713, 24.544], [6.449, 4.467, 24.545], [8.048, 9.908, 17.979], [6.365, 0.161, 20.88], [6.445, 8.24, 23.152], [1.094, 4.277, 21.079], [1.196, 1.878, 23.446], [1.241, 6.829, 21.294], [1.195, 8.569, 24.967], [8.194, 0.511, 24.922], [1.744, 0.685, 17.193], [9.814, 10.293, 20.917], [9.944, 9.714, 24.545], [2.947, 2.99, 23.161], [9.947, 2.99, 23.159], [8.193, 8.57, 24.964], [4.7, 3.32, 24.971], [1.02, 2.528, 17.489], [1.22, 9.474, 20.938], [6.375, 1.564, 19.493], [4.653, 6.924, 21.409], [4.693, 0.511, 24.917], [9.947, 8.24, 23.155], [2.946, 8.241, 23.155], [3.185, 1.422, 15.926], [8.196, 7.128, 23.44], [2.842, 5.365, 20.872], [10.128, 6.974, 12.665], [4.696, 7.129, 23.44], [2.948, 4.464, 24.547], [1.24, 1.56, 21.271], [1.197, 5.759, 24.915], [7.96, 9.48, 20.941], [6.599, 5.47, 20.827], [6.021, 6.872, 19.383], [9.832, 8.719, 19.516], [1.238, 8.006, 19.347], [0.936, 0.099, 14.58], [8.197, 3.321, 24.972], [8.205, 1.513, 21.323], [9.944, 5.711, 22.959], [4.514, 1.578, 21.239], [8.197, 1.878, 23.447], [4.636, 9.461, 21.332], [1.196, 3.318, 24.975], [2.939, 0.462, 22.96], [6.543, 4.068, 19.323], [2.946, 5.713, 22.961], [9.942, 0.462, 22.962], [2.846, 0.155, 20.855], [4.696, 8.568, 24.968], [6.444, 0.462, 22.961], [8.115, 2.781, 19.709], [2.917, 3.765, 19.53], [1.193, 0.51, 24.919], [6.448, 5.712, 22.957], [6.449, 2.991, 23.158], [2.945, 9.716, 24.545], [2.115, 8.688, 12.165], [2.692, 0.554, 11.452], [8.571, 5.126, 16.034], [3.197, 6.766, 19.391], [0.697, 4.203, 15.068], [0.424, 8.636, 15.634], [0.142, 5.687, 11.706], [2.068, 5.095, 14.62], [4.079, 3.023, 16.04], [2.468, 1.083, 19.04], [4.62, 8.07, 19.954], [1.649, 6.756, 14.938], [5.356, 2.06, 13.032], [7.325, 0.491, 11.739], [0.238, 6.324, 18.993], [9.298, 2.126, 10.99], [9.608, 3.432, 16.519], [4.755, 4.463, 21.114], [3.194, 4.768, 16.089], [8.337, 2.058, 17.635], [3.243, 9.156, 19.366], [4.312, 6.913, 13.761], [3.495, 8.564, 13.474], [9.843, 1.017, 19.298], [9.86, 3.786, 19.194], [7.663, 7.194, 17.343], [10.499, 1.202, 13.556], [4.501, 2.925, 17.728], [1.033, 2.348, 12.883]]}, "structure_after_r2SCAN": {"cell_angstrom": [10.5, 10.5, 30.0], "elements": "O O O O O O O O O O Si O O Si O Si O Si Si Si O O Si O Si Si O O O O O O O O O Si Si Si Si O O O O Si Si Si Si O O O O O O Si O Si Si Si O Si Si O O O Si O O O O O O O Hf O O Hf O O O Hf Hf O Hf O Hf Hf Hf Hf O Hf O O Hf O O O Hf Hf Hf O O O O O O O O O O O O Hf Hf O Hf Hf O O O Hf O O Hf O O O O O Hf O O O O O O Hf O O Hf O O O O Hf O O O O O Dy Mo Mo Mo O Mo O O O O O Dy O O O O O Mo O O O Mo O O", "tags": "00000010100110011001011100111000000101111111001101010010101110101011111111121122221111221121212211222221111222121122121111112121212212212211222211111111111111111111111111111", "positions_angstrom": [[5.554, 1.892, 6.002], [6.562, 4.452, 5.493], [10.26, 9.547, 7.439], [0.335, 1.472, 8.558], [4.855, 10.169, 7.366], [3.696, 0.195, 5.025], [2.234, 8.559, 14.954], [0.95, 10.071, 5.112], [0.213, 8.585, 17.478], [6.982, 8.707, 7.467], [5.445, 3.518, 6.296], [8.734, 1.641, 14.406], [4.995, 1.128, 10.686], [2.313, 3.588, 5.929], [0.058, 5.784, 7.705], [3.442, 7.426, 9.32], [5.05, 4.621, 13.023], [0.138, 5.9, 6.09], [1.889, 1.726, 8.162], [5.46, 6.146, 13.401], [4.656, 7.613, 8.271], [3.017, 8.943, 9.701], [7.762, 0.223, 17.874], [8.09, 3.798, 9.311], [2.177, 0.62, 5.486], [10.296, 10.442, 8.768], [6.798, 3.016, 11.359], [3.422, 2.972, 11.657], [9.669, -0.178, 12.151], [8.821, 9.131, 5.408], [3.919, 3.954, 5.838], [5.776, 3.847, 7.886], [0.394, 7.495, 5.74], [2.238, 0.575, 7.094], [6.264, 9.827, 5.226], [5.801, 7.104, 10.572], [7.304, 8.705, 5.854], [3.452, 1.609, 10.812], [0.811, 5.871, 9.137], [8.562, 6.96, 15.545], [8.831, 10.52, 9.521], [6.416, 5.793, 9.802], [4.174, 6.829, 10.629], [4.24, 3.24, 13.049], [7.601, 5.665, 5.936], [6.919, 4.729, 8.69], [8.698, 0.54, 11.05], [6.209, 6.919, 12.15], [7.612, 5.646, 7.558], [2.273, 6.494, 8.768], [9.173, 5.46, 5.489], [0.105, 6.838, 10.283], [2.057, 3.175, 7.477], [10.387, 9.056, 5.896], [0.68, 9.758, 9.924], [5.102, 0.3, 5.882], [8.277, 3.408, 10.866], [5.566, 8.991, 8.232], [3.157, 3.162, 14.241], [2.0, 9.562, 10.79], [6.095, 1.608, 11.769], [7.103, 7.134, 5.399], [6.192, 6.309, 14.788], [1.957, 2.213, 5.063], [7.296, 6.115, 16.024], [1.336, 4.87, 5.58], [6.062, 8.627, 9.869], [8.913, 4.635, 11.733], [1.272, 4.678, 12.752], [0.816, 4.581, 10.108], [2.975, 1.737, 9.299], [4.193, 9.63, 13.4], [3.586, 2.509, 19.767], [4.746, 1.396, 15.529], [6.983, 6.347, 20.873], [-0.092, 6.624, 23.466], [4.683, 8.806, 19.319], [6.975, 3.842, 21.159], [6.907, 5.258, 24.942], [8.658, 3.959, 24.571], [3.41, 1.374, 23.469], [3.41, 5.255, 24.938], [8.752, 4.993, 20.689], [8.907, 0.12, 16.75], [-0.096, 2.294, 19.605], [6.628, 7.766, 19.088], [5.156, 9.207, 24.568], [5.16, 3.962, 24.569], [6.792, 9.494, 18.042], [5.107, -0.319, 20.903], [5.156, 7.735, 23.176], [-0.139, 3.784, 21.096], [-0.093, 1.373, 23.47], [-0.045, 6.34, 21.309], [-0.094, 8.064, 24.991], [6.906, 0.006, 24.945], [0.434, 0.162, 17.204], [8.569, 9.872, 20.944], [8.656, 9.209, 24.569], [1.658, 2.484, 23.184], [8.658, 2.485, 23.183], [6.904, 8.064, 24.988], [3.411, 2.815, 24.995], [-0.095, 2.112, 17.507], [-0.045, 8.98, 20.999], [5.144, 1.115, 19.558], [3.42, 6.437, 21.414], [3.404, 0.005, 24.941], [8.658, 7.734, 23.179], [1.658, 7.736, 23.179], [2.073, 0.729, 16.049], [6.907, 6.623, 23.464], [1.592, 4.871, 20.89], [10.254, 6.838, 12.843], [3.407, 6.623, 23.464], [1.659, 3.959, 24.571], [-0.061, 1.054, 21.299], [-0.092, 5.254, 24.939], [6.718, 9.022, 20.978], [5.312, 5.032, 20.838], [4.762, 6.425, 19.372], [8.599, 8.304, 19.539], [-0.04, 7.526, 19.408], [0.073, -0.476, 14.905], [6.908, 2.816, 24.995], [6.964, 1.044, 21.346], [8.655, 5.206, 22.983], [3.228, 1.08, 21.238], [6.908, 1.372, 23.471], [3.365, 8.958, 21.368], [-0.093, 2.812, 24.998], [1.65, -0.043, 22.984], [5.26, 3.631, 19.357], [1.658, 5.208, 22.984], [8.653, -0.044, 22.986], [1.564, -0.343, 20.881], [3.407, 8.063, 24.992], [5.155, -0.043, 22.984], [6.849, 2.356, 19.741], [1.693, 3.28, 19.517], [-0.096, 0.004, 24.943], [5.159, 5.207, 22.981], [5.16, 2.486, 23.182], [1.656, 9.21, 24.569], [1.878, 8.563, 12.079], [2.516, 0.446, 11.44], [7.58, 4.558, 16.112], [1.943, 6.281, 19.43], [-0.251, 3.812, 15.071], [-0.11, 7.824, 15.511], [0.033, 5.545, 11.753], [1.334, 4.355, 14.762], [3.28, 2.039, 16.027], [1.157, 0.561, 19.067], [3.363, 7.607, 19.974], [1.255, 6.051, 15.074], [5.298, 1.99, 13.124], [7.23, 0.462, 11.72], [-1.02, 5.861, 19.025], [9.204, 2.1, 11.075], [8.585, 2.798, 16.481], [3.487, 3.969, 21.159], [2.138, 3.815, 16.236], [7.062, 1.691, 17.684], [1.987, 8.684, 19.369], [3.954, 6.83, 13.591], [3.085, 8.422, 13.513], [8.606, 0.583, 19.306], [8.626, 3.318, 19.269], [6.749, 6.702, 17.429], [10.063, 0.747, 13.731], [3.538, 2.239, 17.736], [0.806, 1.868, 13.513]]}, "notes_on_the_results": {"known_limit": "Where our DFT code holds a lanthanide's 4f shell in the core, it uses pslibrary's PAW files with an added f projector. That projector was set by agreement with VASP, so a repeat in VASP isn't wholly independent. "}, "run_times": ["melt and quench of 2 cells with the learned potential PET-MAD, 64 runs (173 atoms): 3,286 to 8,444 s each on 4 vCPUs (AMD EPYC, Intel Xeon).", "r²SCAN relaxation in our DFT code, 126 runs (173 atoms): 131 to 970 s each on 16 vCPUs (AMD EPYC, Intel Xeon).", "HSE06 single point in our DFT code, 4 runs (173 atoms): 811 to 1,374 s each on 16 vCPUs (AMD EPYC, Intel Xeon)."]}